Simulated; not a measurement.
{"formula": "Ba3NF3", "space_group": "P2_1/m", "property": "point defect", "of": {"defect": "K on Ba's site", "site": ["Ba", "2e", 0.2247, 0.25, 0.9244]}, "method": {"name": "r²SCAN supercell at one k-point, searched from several starting structures in PBEsol, relaxed in VASP, given its energies by single points in our DFT code, corrected for its size, and set against HSE06's band edges", "program": "VASP 6.6.1 for the supercells' structures, with our DFT code for their energies, our DFT code for the band edges and the permittivity, and pydefect 0.10.1 for the correction", "known_error": "Twenty-four acceptors' levels were 0.26 eV from measured ones on average, and mostly too deep; formation energies were 0.5 eV off for Schottky and Frenkel pairs, nearly all in halides, and a like calculation of neutral oxygen vacancies was 0.8 eV off. All those tests but the oxygen vacancies' had VASP's energies for the supercells, and not our DFT code's. The cells weren't relaxed again in our DFT code, which would usually change the energies only slightly."}, "notes": ["Only the nearest neighbours are listed, so longer bonds may be left out.", "The remaining notes are on the crystal's structure and ground state.", "The gap in r²SCAN is typically 20 to 30% too narrow, by our tests."], "caution": "Some of these results are doubtful; see the notes after them.", "structure": {"cell": {"a": 7.602, "b": 4.052, "c": 10.602, "beta": 102.14}, "sites": [["Ba", "2e", 0.0831, 0.25, 0.3677], ["Ba", "2e", 0.2247, 0.25, 0.9244], ["Ba", "2e", 0.5933, 0.25, 0.3453], ["N", "2e", 0.1675, 0.25, 0.657], ["F", "2e", 0.0103, 0.25, 0.108], ["F", "2e", 0.5544, 0.25, 0.0977], ["F", "2e", 0.6478, 0.25, 0.6053]], "relaxed_in": "r²SCAN", "starting_structure": "a calculated one from the Alexandria database"}, "values": {"host_band_gap_eV": 2.27, "stable_charges": [-1], "further_charges_may_be_stable": true, "transition_levels": [], "formation_energy_with_fermi_level_at_valence_band_top_eV": {"-1": 2.02}, "formation_energy_with_fermi_level_in_mid_gap_eV": 0.88, "growth_for_these_energies": {"chemical_potentials_from_elements_at_0_K_eV": {"K": 0.0, "Ba": -0.51}, "in_equilibrium_with": ["the phases into which the crystal would decompose, in its place", "elemental K", "solid BaF₂ from the Materials Project", "solid Ba₂NF from the Materials Project", "solid Ba₁₂N₇ from our own calculations"]}}, "ground_state": {"method": "r²SCAN", "program": "our DFT code", "energy_above_hull_meV_per_atom": 41, "magnetic_order": "none"}, "notes_on_the_results": {"notes": ["Charges from +1 to −1 were calculated, in a supercell of 56 atoms whose images lie 11.1 Å apart. There, at one mean-value k-point, away from Γ, VASP relaxed ten defect structures with PBEsol, and then, with r²SCAN, the best at each charge that the defect held. A relaxation stops, often at its first step in the second functional, once it is predicted to gain under 4 meV more in the first or 8 meV in the second, and that gain is counted. One that runs out of steps may have up to 50 meV left. The size correction (after Kumagai and Oba) uses a static permittivity of 14 to 37 by axis. Of three sites it is on the one that is lowest at a charge of −1, by 0.07 and 0.10 eV in PBEsol. Its other charges were started only there, and on another site its levels may differ.", "Aligned by the mean electrostatic potential, HSE06's valence-band top lies 0.49 eV below r²SCAN's, and its conduction-band bottom 0.25 eV above r²SCAN's, whose gap is 1.53 eV with the supercell's settings. Unless it is said below, a deep level stays put while those edges move, so its depth changes by that edge's shift.", "The formation energies and levels are from single points in our DFT code with r²SCAN, at the same k-point, on the structures that VASP relaxed: the perfect cell's and the defect's at a charge of −1, and also as the trapped hole distorts it. The elements' energies are our DFT code's too, as the chemical potentials are. The structures, the spins, the orbitals that decide which states count and the relaxation that follows a capture are VASP's. So are r²SCAN's own gap and band edges above, and the energy by which the perfect crystal traps a carrier, which therefore compares only roughly with the energies here.", "It isn't known whether the defect can turn positive.", "At a charge of −1, it has 6 F at 2.75 to 2.81 Å and 1 N at 3.38 Å, where Ba had 6 F at 2.67 to 2.79 Å and 1 N at 2.78 Å. At a charge of 0 the defect has the localised hole. 60% of its orbital is on one N, with 13% in all on two Ba and 6% on another N nearby. The first N's 5 bonds to Ba, of 2.64 to 2.71 Å, lengthen by between 0.01 and 0.23 Å, and its bond to K, of 3.38 Å, shortens by 0.18 Å.", "By these energies the crystal can't form from F₂ and N₂ at 1000 K and 1 bar (−1.09 eV for F and −1.03 eV for N), so, of the growths that its competing phases allow, the one that needs the least of those gases is taken, whether or not it is the best. These energies put the crystal 41 meV per atom above its competing phases of other formulas, so it is taken as level with them, which narrows the chemical potentials' range or fixes them.", "The following capture's numbers are only for information, and aren't settled, since the energy of one of its two charges isn't. At a charge of 0 the defect can capture an electron from the conduction-band bottom, which frees 1.69 eV. The atoms then move, by 2.8 amu^½ Å in mass-weighted distance, and give 0.65 eV to phonons, so the emission peaks at 1.04 eV. Of that relaxation, 0.38 eV is the correction for the cell's size, mostly for the ions' polarisation beyond it. The motion and its forces are only those within the cell. By the forces that set off that motion, the phonons' mean energy is 32 meV, and so the Huang–Rhys factor is 21. That makes the band 0.34 eV wide at half its height in the cold, and 0.46 eV at 300 K. The two states' parabolas cross 0.41 eV up, which is the classical barrier to capture without light. Any error in HSE06's gap passes into these energies.", "A hole traps itself beside it by 0.62 eV, and in the perfect crystal by 0.48 eV, both by VASP, so the defect hardly binds it, and the energy and levels at a charge of 0 aren't counted.", "These numbers aren't settled, and are only for information. With the Fermi level at the valence-band top, the formation energy came out at 1.43 eV at a charge of 0. A localised carrier's energy is from an orbital of the distorted cell without it, and moves with its band edge from r²SCAN to HSE06. Counted from the valence-band top, the runs put the level (0/−1) at 0.59 eV.", "With the Fermi level less than 0.25 eV below the conduction-band bottom its energy is below zero, so it would form until it had pushed the Fermi level back."]}, "run_times": {"this_property": ["Our DFT code, r²SCAN single point (14 atoms, 30 k-points): 10 s on 4 vCPUs (Intel Xeon).", "Our DFT code, HSE06 single point with band energies (14 atoms, 30 k-points, bands at 5 k-points): 84 s on 16 vCPUs (AMD EPYC).", "Our DFT code, r²SCAN single point with band energies (14 atoms, 70 k-points, bands at 4 k-points): 17 s on 4 vCPUs (Intel Xeon).", "Our DFT code, r²SCAN DFPT Γ-point phonons, permittivity and Born charges with their ground state (14 atoms, 48 k-points, further k-points of its own for the field's response): 52 s on 16 vCPUs (AMD EPYC).", "pydefect, finite-size charge corrections, 19 runs: 2 to 4 s each on 4 vCPUs, summing to 52 s.", "Our DFT code, r²SCAN single point, 3 runs (56 atoms, 1 k-point): from 38 s to 60 s (charged cell) on 4 vCPUs (Intel Xeon), summing to 2.5 min.", "Our DFT code, r²SCAN single point with band energies (14 atoms, 70 k-points, bands at 14 k-points): 19 s on 4 vCPUs (Intel Xeon).", "Its runs, timed or not, include those on the perfect crystal, and any on an element, but not those behind its hull of competing phases."]}}